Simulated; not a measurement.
{"formula": "YAu2Al2", "space_group": "P4/nmm", "property": "orbital make-up of the electronic states", "method": {"name": "r²SCAN, with Löwdin's projections of the states", "program": "our DFT code", "known_error": "In our tests on 61 crystals, our DFT code and VASP agreed within 0.05 eV on a centre and 1 point on a share nine times in ten, but another choice of orbitals often changes a share by 10 to 60% of itself, and typically moves a centre by 0.1 eV, or by 0.3 for an early metal's d and 0.7 for a metal's p."}, "notes": ["Our DFT code projects the states on free atoms' orbitals, made orthogonal by Löwdin's method, and our own script averages over energy, so counts and shares are approximate.", "A shell's centre is the mean energy of the middle 80% of its filled states, over all its element's atoms, and its marks are the means around their 10% and 90% points. Its count includes its share of the bonds, so a formally empty shell has one too.", "Energies are from the Fermi level, and states are counted down to −12 eV, or −17 for Y 4d and Al 3p. A shell may have gaps between its marks, so its centre is a mean and needn't be a level. Weight in a distant band can pull a mark far out, and the centre too.", "Densities of states are of both spins, and are converged to about 5%, except beside narrow peaks and in dips. Those at the Fermi level are averaged over about 0.1 eV, so beside a steep edge they take in its tail.", "The rest of the states lies in shells that aren't named, such as most elements' outer s, or in no orbital, as between the atoms. Most metals' empty p shells aren't projected on, so their neighbours' counts and shares take in part of that weight.", "The d shell of Y is wide enough to take in part of the neighbours' states, so its weight in the filled states and at the Fermi level can be too high.", "These states are calculated without spin–orbit coupling, which would split Au 5d."], "structure": {"origin_choice": 2, "cell": {"a": 4.31, "c": 10.477}, "sites": [["Y", "2c", 0.25, 0.25, 0.249], ["Au", "2a", 0.75, 0.25, 0], ["Au", "2c", 0.25, 0.25, 0.6335], ["Al", "2b", 0.75, 0.25, 0.5], ["Al", "2c", 0.25, 0.25, 0.8681]], "relaxed_in": "r²SCAN", "starting_structure": "a calculated one from the Alexandria database"}, "values": {"filled_shells": {"Y 4d": {"electrons_per_atom": 2.1, "centre_eV": -2.25, "lower_mark_eV": -6.7, "upper_mark_eV": -0.3}, "Au 5d": {"electrons_per_atom": 9.6, "centre_eV": -5.64, "lower_mark_eV": -6.8, "upper_mark_eV": -4.2}, "Al 3p": {"electrons_per_atom": 2.5, "centre_eV": -3.38, "lower_mark_eV": -7.3, "upper_mark_eV": -0.6}}, "states_at_the_fermi_level_per_eV_per_atom": 0.4, "mean_states_per_eV_per_atom_in_ranges_from_the_fermi_level": {"−1.5 to 0 eV": 0.48, "−0.3 to 0 eV": 0.42, "0 to 0.3 eV": 0.39, "0 to 1.5 eV": 0.33}, "shares_at_the_fermi_level_percent": {"Y 4d": 41, "Al 3p": 36, "Au 5d": 9, "the rest": 15}, "states_at_the_fermi_level_per_eV_per_atom_of_its_element": {"Y 4d": 0.82, "Au 5d": 0.089, "Al 3p": 0.36}}, "ground_state": {"method": "r²SCAN", "program": "our DFT code", "energy_above_hull_meV_per_atom": 0, "magnetic_order": "none"}, "notes_on_the_results": {"notes": ["Within 1.5 eV of the Fermi level the density of states, per eV and atom and averaged over about 0.1 eV, is highest (0.61) at −0.85 eV. It stays above half of that from −2.28 to +0.62 eV, which reaches beyond those 1.5 eV. Within 1.5 eV of the Fermi level it is lowest (0.28) at +1.40 eV."]}, "run_times": {"this_property": ["Our DFT code, r²SCAN single point with density of states (10 atoms, 256 k-points, 1,575-point k-mesh for the density of states): 13 s on 16 vCPUs (AMD EPYC)."]}}